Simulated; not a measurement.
{"formula": "HfTiO4", "space_group": "I4_1/a", "property": "point defect", "of": {"defect": "O vacancy"}, "method": {"name": "HSE06 supercell at one k-point, with the atoms held where r²SCAN left them after a search in PBEsol, and corrected for its size", "program": "VASP 6.6.1, with our DFT code for the band gap and the permittivities, and pydefect 0.10.1 for the correction", "known_error": "Seven anion vacancies' levels were 0.5 eV from measured ones on average."}, "notes": ["Charges from +2 to 0 were calculated, in a supercell of 96 atoms whose images lie 9.9 Å apart. There, at one mean-value k-point, away from Γ, VASP relaxed six defect structures with PBEsol, and then, with r²SCAN, the best at each charge that the defect held. A relaxation stops, often at its first step in the second functional, once it is predicted to gain under 4 meV more in the first or 8 meV in the second, and that gain is counted. One that runs out of steps may have up to 50 meV left. The size correction (after Kumagai and Oba) uses a static permittivity of 16 to 34 by axis.", "VASP then ran HSE06 on three of the defect's structures and on the perfect cell, with the atoms held. Those are the states that were stable in r²SCAN or might become so, and the hybrid hasn't tested any other charge. The valence-band top is the perfect cell's highest level, moved by r²SCAN's step from its k-point to the true top, and the gap of 5.0 eV is HSE06's by our DFT code. These values leave out spin–orbit coupling, which hardly changes the ground state's gap.", "In such a compound of Ti, HSE06's gap may be too wide as well as too narrow, and the levels' depths err with it.", "The remaining notes are on the crystal's structure and ground state.", "In a wide-gap oxide of Ti, V, Nb, Ta, Mo or W, the gap in r²SCAN is typically 0 to 15% below the measured edge of absorption, by our tests."], "caution": "Some of these results are doubtful; see the notes after them.", "values": {"host_band_gap_eV": 4.97, "stable_charges": [2, 1, 0], "further_charges_may_be_stable": true, "transition_levels": [{"charges": "+2/+1", "above_valence_band_eV": 3.49, "below_conduction_band_eV": 1.48}, {"charges": "+1/0", "above_valence_band_eV": 4.08, "below_conduction_band_eV": 0.88}]}, "structure": {"origin_choice": 2, "cell": {"a": 4.944, "c": 10.421}, "sites": [["Hf", "4a", 0, 0.25, 0.125], ["Ti", "4b", 0, 0.25, 0.625], ["O", "16f", 0.1862, 0.0172, 0.2885]], "relaxed_in": "r²SCAN", "starting_structure": "a calculated one from the Alexandria database"}, "ground_state": {"method": "r²SCAN", "program": "our DFT code", "energy_above_hull_meV_per_atom": 19, "magnetic_order": "none"}, "notes_on_the_results": {"notes": ["As the Fermi level rises through the gap, the defect's charge goes from +2 to +1, then 0. (+2/+1) lies 3.49 eV above the valence-band top and 1.48 eV below the conduction-band bottom. (+1/0) lies 4.08 eV above the valence-band top and 0.88 eV below the conduction-band bottom. No negative state was found to be stable in the gap.", "Counting from the valence-band top, the study from r²SCAN's energies, in the same gap, has (+2/+1) at 3.48 eV; (+1/0) at 3.85 eV.", "At a charge of +2, its nearest Ti (at first 1.85 Å away) moves about 0.55 Å outwards, and its nearest Hf (at first 2.13 Å away) moves about 0.1 Å outwards. At a charge of +1, with one unpaired electron and 88% of the atoms' spin on one Ti, its nearest Ti (at first 1.85 Å away) moves about 0.1 Å inwards, and its nearest Hf (at first 2.13 Å away) moves about 0.25 Å outwards. At a charge of 0, its nearest Ti (at first 1.85 Å away) moves about 0.15 Å inwards, and its nearest Hf (at first 2.13 Å away) moves about 0.1 Å outwards.", "No run was made at a negative charge, since the search stops where PBEsol shows no level of the defect's own for more electrons, so such a state isn't ruled out."]}, "run_times": {"this_property": ["Our DFT code, r²SCAN single point (12 atoms, 75 k-points): 7 s on 4 vCPUs (Intel Xeon).", "Our DFT code, HSE06 single point with band energies (12 atoms, 4×4×4 k-mesh, bands at 3 k-points): 39 s on 16 vCPUs (AMD EPYC).", "Our DFT code, r²SCAN single point with band energies (12 atoms, 147 k-points, bands at 4 k-points): 9 s on 4 vCPUs (AMD EPYC).", "Our DFT code, r²SCAN DFPT Γ-point phonons, permittivity and Born charges with their ground state (12 atoms, 75 k-points, further k-points of its own for the field's response): 19 s on 16 vCPUs (AMD EPYC).", "pydefect, finite-size charge corrections, 8 runs: 2 to 4 s each on 4 vCPUs, summing to 19 s.", "Its runs, timed or not, include those on the perfect crystal, and the semilocal search for the defect's structures."]}}